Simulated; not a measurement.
{"material": "amorphous SiO₂/largely crystalline HfO₂ with an oxide layer of 50% Ce and 50% Y", "family": "dipole layers between amorphous silica and largely crystalline hafnia", "design": {"dopant": "Y", "codopant": "Ce", "share": 50}, "added_cations_1e14_per_cm2": {"Ce": 3.63, "Y": 3.63}, "method": "Learned potentials made this structure. NEP89 quenched the two films, and PET-MAD relaxed them, and then, with every mass set to 25 u, melted the middle of the stack at 5000 K, held it at 3200 K for 4.5 ps, cooled it to 1400 K in 9 ps and then to 100 K, and relaxed it. r²SCAN at 500 eV (PAW, Γ point, dipole correction) then relaxed it for up to 12 steps, towards 0.12 eV/Å. Atoms tagged 0 stayed where the potentials put them, and those tagged 2 moved as one body. The undoped stacks' and crystalline oxides' values were calculated beforehand in the DFT code, with the same PAW files. A threshold shift is the vacuum step of a blank, which is the same stack with a layer of HfO₂, less this stack's.", "check_against_measurements": "This method missed its check: for six elements, differences between mean shifts were 0.32 V off, where 0.25 was allowed and predicting no change gives 0.44. That supports a large change's direction, and not its size. The other quantities are unchecked. No measured shift was compared for Ce. Measured with Y alone, in other stacks: −0.14 V for 0.1 nm of its oxide, and −0.22 V for 0.7 nm (Zheng et al., IEEE Transactions on Electron Devices, 2022).", "limits": "There is no silicon channel, gate metal or fixed charge, and the layer was put at the interface by hand. The potentials have no explicit long-range electrostatics. PET-MAD's energies favour large dipoles more than r²SCAN's do, so it probably exaggerates differences between layers. The slab's free faces can set its gap. The melt's height is fixed by an assumed volume for each oxide, which the added thickness mostly repeats.", "note": "This is one small glass. Its step scatters from glass to glass by 0.6 to 1.2 V, depending on the layer, so only the mean of many is a prediction. A state's shares are as the DFT code divides it among the atoms, and another division would give other shares.", "zero_of_the_shifts": "The blank only adds HfO₂ to HfO₂, which should shift nothing, yet its vacuum step lies 0.26 ± 0.05 V from that of the stack with no layer, for an unknown cause. So the zero of these shifts is unsure by about that much, and those from the blank were mostly more negative than the measured ones.", "threshold_shift_of_all_cells_V": {"mean": -0.413, "standard_error": 0.062, "cells": 125, "mean_from_the_stack_with_no_layer": -0.145}, "r2SCAN": {"vacuum_step_hafnia_less_silica_eV": -0.985, "slab_gap_eV": 1.503, "highest_filled_state_shares": {"O": 0.95, "Si": 0.0, "Hf": 0.04, "Ce": 0.0, "Y": 0.0}, "lowest_empty_state_shares": {"O": 0.04, "Si": 0.0, "Hf": 0.0, "Ce": 0.96, "Y": 0.0}, "threshold_shift_V": -0.586, "largest_force_left_eV_per_angstrom": 0.062, "dopants": {"Ce": {"effective_coordination_number": 4.25, "oxygen_bond_angstrom": 2.15, "share_of_its_oxygens_on_Si": 0.56, "share_of_its_oxygens_on_Hf": 0.33}, "Y": {"effective_coordination_number": 5.26, "oxygen_bond_angstrom": 2.254, "share_of_its_oxygens_on_Si": 0.55, "share_of_its_oxygens_on_Hf": 0.5}}, "Si_O_Si_bridges": 40, "oxygens_on_one_Si": 16, "O_O_bonds": 0}, "structure_from_the_learned_potentials": {"cell_angstrom": [10.5, 10.5, 29.0], "elements": "O Si Si O O Si Si O O Si O O O O O O Si Si O O O O O Si O O O O O Si O O Si Si Si O O O O O Si O Si O O Si O Si O O O O O O Si Si Si O Si O Si O O O O O Si Si Si O O O O O O O Hf O O Hf Hf O Hf O Hf O O Hf O O O Hf O O Hf O Hf O O Hf O O O O Hf O O O Hf Hf O O O Hf O Hf O Hf O O O Hf O Hf O Hf O O O Hf O O Hf O O Hf O Hf O O O Hf O O O O O O Ce O Ce O Y Y O O O Ce O O O O Ce Y O Y", "tags": "0111011010010010000011001111000001011000110100110100011000110100110110001221211212112121121222211112112222122112222121112112211212111221221121221111111111111111111111", "positions_angstrom": [[3.617, 1.126, 7.326], [9.537, 2.886, 11.151], [6.87, 1.813, 10.914], [7.516, 0.792, 9.822], [2.63, 7.328, 5.499], [7.284, 7.359, 11.562], [4.607, 1.316, 12.861], [6.095, 4.151, 5.736], [9.597, 9.522, 13.663], [1.507, 3.139, 6.122], [9.418, 0.23, 5.953], [10.297, 6.491, 11.061], [2.141, 4.634, 5.883], [0.182, 6.115, 5.945], [6.033, 2.929, 10.117], [10.441, 2.784, 5.79], [6.279, 2.517, 5.927], [1.749, 6.162, 6.275], [7.219, 9.412, 6.805], [8.988, 1.961, 7.876], [3.031, 1.41, 9.74], [9.516, 4.177, 10.158], [2.459, 2.173, 5.226], [8.832, 9.543, 6.906], [2.11, 4.142, 10.465], [1.831, 7.802, 10.002], [8.309, 8.567, 11.121], [9.572, 1.545, 14.531], [9.32, 8.074, 6.51], [2.61, 7.685, 8.595], [4.846, 8.746, 6.266], [6.202, 2.205, 7.526], [6.778, 5.261, 6.727], [9.958, 0.016, 14.932], [9.443, 6.507, 6.881], [9.928, 1.552, 10.252], [7.42, 7.141, 13.144], [1.699, 2.822, 7.717], [9.465, 6.393, 8.513], [7.808, 2.2, 5.475], [10.162, 3.004, 14.127], [3.925, 9.345, 10.142], [3.26, 8.761, 6.043], [7.739, 6.091, 10.609], [5.09, 1.649, 5.21], [9.194, 1.832, 6.251], [3.361, 0.441, 12.186], [2.908, 0.074, 10.645], [9.324, 9.931, 8.404], [5.636, 7.53, 11.197], [3.969, 6.852, 8.909], [2.619, 8.9, 7.52], [6.53, 4.688, 8.227], [1.059, 3.399, 14.865], [1.807, 7.073, 14.189], [3.077, 2.262, 8.353], [6.088, 8.315, 7.172], [6.265, 6.781, 6.682], [9.228, 5.786, 10.039], [10.414, 3.105, 12.492], [3.602, 1.123, 5.695], [5.901, 1.057, 11.924], [8.343, 5.433, 6.382], [1.749, 6.509, 7.883], [9.027, 9.916, 16.184], [1.356, 10.204, 10.817], [5.746, 3.326, 8.604], [8.966, 0.902, 9.094], [4.862, 8.016, 9.871], [5.972, 8.356, 8.805], [3.092, 10.142, 5.192], [4.138, 3.494, 8.453], [4.212, 7.482, 17.887], [0.38, 7.821, 21.784], [0.429, 9.572, 23.739], [9.517, 6.053, 19.858], [1.795, 9.57, 22.264], [4.306, 9.45, 19.694], [6.641, 0.31, 17.887], [7.044, 2.563, 22.282], [0.231, 7.809, 19.591], [5.633, 0.818, 21.794], [5.652, 0.36, 16.044], [3.831, 10.001, 16.566], [9.636, 4.314, 23.374], [9.388, 7.71, 17.957], [8.488, 9.568, 23.804], [10.452, 4.222, 19.619], [6.324, 2.146, 15.724], [8.155, 4.313, 21.996], [6.408, 2.56, 20.094], [7.044, 6.064, 22.282], [3.231, 9.568, 23.798], [8.49, 6.068, 23.804], [1.795, 2.569, 22.261], [1.522, 9.56, 20.143], [5.453, 7.784, 19.679], [9.26, 4.596, 17.724], [4.019, 1.239, 18.779], [7.047, 9.565, 22.278], [1.707, 7.863, 18.192], [6.869, 9.513, 20.152], [5.674, 2.564, 23.755], [5.628, 4.313, 21.796], [1.794, 6.07, 22.264], [2.91, 7.82, 21.98], [6.787, 7.856, 18.131], [8.158, 7.815, 21.991], [9.634, 7.816, 23.374], [5.563, 4.415, 19.666], [6.854, 6.082, 20.129], [5.63, 7.809, 21.795], [8.488, 2.563, 23.808], [9.636, 0.817, 23.373], [5.675, 6.062, 23.755], [2.836, 9.619, 18.331], [0.378, 4.319, 21.783], [5.689, 0.689, 19.675], [5.326, 5.199, 15.249], [6.503, 9.024, 15.572], [0.431, 2.569, 23.74], [2.643, 2.53, 18.156], [1.305, 4.258, 18.125], [4.377, 4.317, 23.376], [5.673, 9.566, 23.745], [2.84, 5.952, 18.472], [1.529, 6.093, 20.074], [2.912, 0.818, 21.978], [1.591, 2.569, 20.124], [4.377, 7.816, 23.376], [4.305, 6.124, 19.956], [1.576, 8.18, 12.971], [0.254, 0.902, 19.726], [2.908, 4.322, 21.98], [0.43, 6.068, 23.741], [8.161, 9.406, 18.011], [0.383, 0.823, 21.782], [4.378, 0.816, 23.375], [1.49, 0.744, 18.11], [9.541, 2.452, 19.577], [8.161, 0.816, 21.988], [8.076, 6.122, 18.335], [3.232, 2.569, 23.791], [3.231, 6.071, 23.795], [9.536, 9.793, 19.387], [4.744, 0.407, 14.194], [8.041, 2.578, 11.72], [3.851, 4.066, 18.699], [5.308, 7.185, 16.025], [2.659, 5.472, 16.413], [10.432, 8.808, 11.5], [4.194, 2.819, 13.166], [7.208, 4.082, 15.908], [8.548, 7.856, 14.816], [1.013, 10.438, 15.265], [3.118, 7.748, 14.931], [7.69, 6.362, 16.167], [2.038, 5.801, 11.153], [3.289, 2.51, 16.288], [0.373, 6.912, 14.979], [6.522, 4.739, 17.957], [2.283, 5.676, 13.472], [3.42, 4.013, 14.872], [2.792, 9.842, 14.426], [9.146, 4.106, 14.76], [0.304, 5.025, 16.189]]}, "structure_after_r2SCAN": {"cell_angstrom": [10.5, 10.5, 29.0], "elements": "O Si Si O O Si Si O O Si O O O O O O Si Si O O O O O Si O O O O O Si O O Si Si Si O O O O O Si O Si O O Si O Si O O O O O O Si Si Si O Si O Si O O O O O Si Si Si O O O O O O O Hf O O Hf Hf O Hf O Hf O O Hf O O O Hf O O Hf O Hf O O Hf O O O O Hf O O O Hf Hf O O O Hf O Hf O Hf O O O Hf O Hf O Hf O O O Hf O O Hf O O Hf O Hf O O O Hf O O O O O O Ce O Ce O Y Y O O O Ce O O O O Ce Y O Y", "tags": "0111011010010010000011001111000001011000110100110100011000110100110110001221211212112121121222211112112222122112222121112112211212111221221121221111111111111111111111", "positions_angstrom": [[3.617, 1.126, 7.326], [9.556, 2.823, 11.064], [6.894, 1.762, 10.85], [7.523, 0.767, 9.743], [2.63, 7.328, 5.499], [7.297, 7.294, 11.532], [4.715, 1.104, 12.758], [6.095, 4.151, 5.736], [9.757, 9.288, 13.505], [1.507, 3.139, 6.122], [9.418, 0.23, 5.953], [10.311, 6.354, 11.029], [2.141, 4.634, 5.883], [0.182, 6.115, 5.945], [6.037, 2.906, 10.114], [10.441, 2.784, 5.79], [6.279, 2.517, 5.927], [1.749, 6.162, 6.275], [7.219, 9.412, 6.805], [8.988, 1.961, 7.876], [3.07, 1.38, 9.726], [9.474, 4.104, 10.064], [2.459, 2.173, 5.226], [8.832, 9.543, 6.906], [2.014, 3.952, 10.256], [1.776, 7.763, 9.97], [8.351, 8.466, 11.08], [9.719, 1.309, 14.318], [9.32, 8.074, 6.51], [2.61, 7.685, 8.595], [4.846, 8.746, 6.266], [6.202, 2.205, 7.526], [6.778, 5.261, 6.727], [10.126, -0.206, 14.765], [9.443, 6.507, 6.881], [9.965, 1.493, 10.198], [7.442, 7.03, 13.105], [1.699, 2.822, 7.717], [9.465, 6.393, 8.513], [7.808, 2.2, 5.475], [10.299, 2.785, 13.962], [3.893, 9.286, 10.088], [3.26, 8.761, 6.043], [7.723, 6.019, 10.577], [5.09, 1.649, 5.21], [9.194, 1.832, 6.251], [3.393, 0.315, 12.134], [2.902, 0.03, 10.592], [9.324, 9.931, 8.404], [5.653, 7.514, 11.189], [3.969, 6.852, 8.909], [2.619, 8.9, 7.52], [6.53, 4.688, 8.227], [1.198, 3.154, 14.692], [1.954, 6.821, 13.967], [3.077, 2.262, 8.353], [6.088, 8.315, 7.172], [6.265, 6.781, 6.682], [9.206, 5.716, 10.002], [10.51, 2.999, 12.346], [3.602, 1.123, 5.695], [5.966, 0.862, 11.781], [8.343, 5.433, 6.382], [1.749, 6.509, 7.883], [9.231, 9.668, 16.016], [1.352, 10.174, 10.744], [5.746, 3.326, 8.604], [8.978, 0.885, 9.064], [4.872, 7.989, 9.864], [5.972, 8.356, 8.805], [3.092, 10.142, 5.192], [4.138, 3.494, 8.453], [4.397, 7.08, 17.638], [0.545, 7.453, 21.522], [0.593, 9.204, 23.477], [9.681, 5.725, 19.622], [1.959, 9.202, 22.002], [4.479, 9.091, 19.436], [6.85, 0.033, 17.678], [7.208, 2.196, 22.021], [0.391, 7.464, 19.335], [5.797, 0.45, 21.532], [5.792, 0.106, 15.894], [4.002, 9.611, 16.338], [9.8, 3.947, 23.113], [9.542, 7.374, 17.684], [8.652, 9.2, 23.543], [10.62, 3.868, 19.37], [6.494, 1.856, 15.505], [8.319, 3.946, 21.734], [6.556, 2.203, 19.84], [7.208, 5.697, 22.02], [3.395, 9.2, 23.537], [8.654, 5.7, 23.542], [1.959, 2.202, 22.0], [1.702, 9.201, 19.882], [5.604, 7.412, 19.431], [9.414, 4.266, 17.514], [4.205, 0.876, 18.467], [7.211, 9.198, 22.016], [1.869, 7.503, 17.942], [7.045, 9.155, 19.876], [5.838, 2.196, 23.493], [5.792, 3.945, 21.534], [1.958, 5.702, 22.002], [3.074, 7.453, 21.718], [6.942, 7.519, 17.892], [8.323, 7.448, 21.729], [9.798, 7.449, 23.112], [5.72, 4.049, 19.406], [7.01, 5.723, 19.878], [5.794, 7.441, 21.534], [8.653, 2.196, 23.546], [9.8, 0.449, 23.111], [5.839, 5.694, 23.493], [2.989, 9.263, 18.099], [0.543, 3.951, 21.521], [5.838, 0.337, 19.431], [5.45, 4.943, 15.049], [6.71, 8.798, 15.446], [0.595, 2.202, 23.478], [2.8, 2.167, 17.875], [1.469, 3.896, 17.872], [4.541, 3.95, 23.115], [5.838, 9.198, 23.484], [3.01, 5.582, 18.244], [1.69, 5.723, 19.813], [3.076, 0.45, 21.716], [1.763, 2.2, 19.858], [4.541, 7.449, 23.115], [4.457, 5.747, 19.726], [1.708, 7.961, 12.793], [0.424, 0.552, 19.473], [3.072, 3.954, 21.719], [0.594, 5.7, 23.479], [8.299, 9.081, 17.832], [0.547, 0.456, 21.521], [4.543, 0.449, 23.113], [1.66, 0.379, 17.859], [9.714, 2.095, 19.308], [8.325, 0.448, 21.726], [8.233, 5.788, 18.12], [3.396, 2.201, 23.529], [3.396, 5.703, 23.534], [9.718, 9.418, 19.174], [4.901, 0.135, 14.034], [8.072, 2.504, 11.67], [4.024, 3.702, 18.41], [5.533, 6.936, 15.772], [2.739, 5.185, 16.165], [10.504, 8.67, 11.39], [4.378, 2.629, 13.022], [7.331, 3.794, 15.672], [8.765, 7.616, 14.703], [1.186, 10.238, 15.064], [3.289, 7.444, 14.695], [7.824, 6.072, 15.933], [2.039, 5.61, 10.948], [3.446, 2.143, 16.014], [0.526, 6.661, 14.767], [6.688, 4.41, 17.714], [2.383, 5.425, 13.221], [3.52, 3.776, 14.682], [2.955, 9.563, 14.264], [9.289, 3.88, 14.597], [0.43, 4.786, 16.004]]}, "run_times": ["melt and quench of 2 cells with the learned potential PET-MAD, 64 runs (166 atoms): 2,122 to 6,489 s each on 4 vCPUs (AMD EPYC, Intel Xeon).", "r²SCAN relaxation, 128 runs (166 atoms): 437 to 18,633 s each on 16 vCPUs (AMD EPYC, Intel Xeon).", "HSE06 single point, 4 runs (166 atoms): 492 to 839 s each on 16 vCPUs (AMD EPYC)."]}